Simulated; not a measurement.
{"formula": "CdFe3(CO3)4", "space_group": "P1", "property": "magnetic ordering temperature, exchange couplings and magnons", "method": {"name": "r²SCAN+U (U = 2.5 eV on Fe) fit to collinear orders' energies, with a classical Monte Carlo", "program": "The DFT code and UppASD 6.0.2", "known_error": "On oxides and fluorides with a U it was mostly too low, and came within a quarter of the measured ordering temperature for 7 of 9 in our first test but only 1 of 11 in a second, where it gave 0.1 to 2 times the measured one, and it was far too high for a ferromagnetic iodide."}, "notes": ["These values belong to the calculated collinear order, which may well not be the real one, and another order would have others.", "The couplings are from the energies of collinear orders, with the relaxed crystal held. 61 runs were made, in cells of up to 40 atoms. The k-meshes have 24 to 48 points.", "The model leaves out anisotropy, which can hold a collinear order against a small gain.", "The Curie–Weiss temperature is much rougher than an ordering temperature, and can have the wrong sign where couplings compete.", "A coupling's neighbours are the number of such pairs that an atom of its first site has, on average.", "With the same couplings, quantum spins S would have mean-field and Curie–Weiss temperatures (S + 1)/S times as large as these classical ones.", "With a U the couplings and magnons may still be too strong. Classical spins order too low, which can hide that in the temperature.", "An element's sites are numbered as they come in the structure.", "The remaining notes are on the crystal's structure and ground state.", "In our tests on oxides, the gap in r²SCAN with a U missed measured ones by 0.5 eV on average, and was about as often too wide as too narrow.", "r²SCAN+U can choose the wrong magnetic order, or give one to a crystal that really has none.", "With a U, an order of the d orbitals can distort a crystal far more than it really does."], "caution": "Some of these results are doubtful; see the notes after them.", "values": {"curie_temperature_K": null, "mean_field_temperature_K": null, "curie_weiss_temperature_K": -14, "model_keeps_the_order": false, "magnon_bandwidth_meV": null, "mean_spins_with_what_they_induce_μB": {"Fe1": 4.0, "Fe2": 4.0, "Fe3": 4.0}, "chief_couplings": [{"pair": "Fe1–Fe2", "distance_Å": 3.39, "neighbours": 1, "spins": "parallel", "J_meV": 0.87}, {"pair": "Fe1–Fe2", "distance_Å": 4.33, "neighbours": 1, "spins": "parallel", "J_meV": -0.13}, {"pair": "Fe1–Fe2", "distance_Å": 4.87, "neighbours": 1, "spins": "parallel", "J_meV": -0.4}, {"pair": "Fe1–Fe2", "distance_Å": 4.87, "neighbours": 1, "spins": "parallel", "J_meV": -0.03}, {"pair": "Fe1–Fe2", "distance_Å": 6.2, "neighbours": 1, "spins": "parallel", "J_meV": 0.01}, {"pair": "Fe2–Fe3", "distance_Å": 3.43, "neighbours": 1, "spins": "opposed", "J_meV": -0.24}, {"pair": "Fe2–Fe3", "distance_Å": 4.24, "neighbours": 1, "spins": "opposed", "J_meV": -0.42}, {"pair": "Fe2–Fe3", "distance_Å": 4.8, "neighbours": 1, "spins": "opposed", "J_meV": -0.83}, {"pair": "Fe2–Fe3", "distance_Å": 4.84, "neighbours": 1, "spins": "opposed", "J_meV": 0.14}, {"pair": "Fe2–Fe3", "distance_Å": 6.3, "neighbours": 1, "spins": "opposed", "J_meV": 0.01}, {"pair": "Fe1–Fe3", "distance_Å": 3.44, "neighbours": 1, "spins": "opposed", "J_meV": -0.62}, {"pair": "Fe1–Fe3", "distance_Å": 4.27, "neighbours": 1, "spins": "opposed", "J_meV": -0.46}, {"pair": "Fe1–Fe3", "distance_Å": 4.79, "neighbours": 1, "spins": "opposed", "J_meV": -0.74}, {"pair": "Fe1–Fe3", "distance_Å": 4.81, "neighbours": 1, "spins": "opposed", "J_meV": -0.03}, {"pair": "Fe1–Fe3", "distance_Å": 6.29, "neighbours": 1, "spins": "opposed", "J_meV": 0.01}, {"pair": "Fe1–Fe1", "distance_Å": 6.07, "neighbours": 2, "spins": "parallel", "J_meV": -0.49}, {"pair": "Fe1–Fe1", "distance_Å": 6.16, "neighbours": 2, "spins": "parallel", "J_meV": -0.16}, {"pair": "Fe1–Fe1", "distance_Å": 6.18, "neighbours": 2, "spins": "parallel", "J_meV": -0.28}, {"pair": "Fe2–Fe2", "distance_Å": 6.07, "neighbours": 2, "spins": "parallel", "J_meV": -0.59}, {"pair": "Fe2–Fe2", "distance_Å": 6.16, "neighbours": 2, "spins": "parallel", "J_meV": -0.13}, {"pair": "Fe2–Fe2", "distance_Å": 6.18, "neighbours": 2, "spins": "parallel", "J_meV": -0.12}, {"pair": "Fe3–Fe3", "distance_Å": 6.07, "neighbours": 2, "spins": "parallel", "J_meV": -0.61}, {"pair": "Fe3–Fe3", "distance_Å": 6.16, "neighbours": 2, "spins": "parallel", "J_meV": -0.16}, {"pair": "Fe3–Fe3", "distance_Å": 6.18, "neighbours": 2, "spins": "parallel", "J_meV": -0.15}]}, "structure": {"cell": {"a": 6.066, "b": 6.16, "c": 6.176, "alpha": 103.11, "beta": 102.95, "gamma": 102.38}, "sites": [["Cd", "1a", 0, 0, 0], ["Fe", "1a", 0.4635, 0.0012, 0.5375], ["Fe", "1a", 0.5348, 0.4597, 0.9958], ["Fe", "1a", 0.999, 0.5327, 0.4662], ["C", "1a", 0.0364, 0.4976, 0.9621], ["C", "1a", 0.4997, 0.499, 0.5004], ["C", "1a", 0.5006, 0.9611, 0.0371], ["C", "1a", 0.9628, 0.0372, 0.5006], ["O", "1a", 0.0277, 0.6249, 0.8241], ["O", "1a", 0.098, 0.904, 0.5018], ["O", "1a", 0.1817, 0.3724, 0.9741], ["O", "1a", 0.3596, 0.6287, 0.4968], ["O", "1a", 0.3727, 0.9723, 0.1774], ["O", "1a", 0.4994, 0.0938, 0.9045], ["O", "1a", 0.4993, 0.3643, 0.6311], ["O", "1a", 0.6293, 0.8203, 0.0264], ["O", "1a", 0.6396, 0.505, 0.3726], ["O", "1a", 0.821, 0.0292, 0.6279], ["O", "1a", 0.8988, 0.493, 0.0916], ["O", "1a", 0.9707, 0.1756, 0.3735]], "relaxed_in": "r²SCAN+U (U = 2.5 eV on Fe)", "starting_structure": "a calculated one from the Alexandria database"}, "ground_state": {"method": "r²SCAN+U", "program": "dft", "energy_above_hull_meV_per_atom": 26, "magnetic_order": "ferrimagnetic"}, "notes_on_the_results": {"notes": ["They are fitted to E = −Σ J e·e over pairs of unit vectors, so a positive J favours parallel spins. There are 33 couplings, out to 7.4 Å, which take in those of longer bonds. Of the couplings, 9 are too small to tell from none, and taken as none. The fit misses the energies by 0.01 meV per spin, where those energies span 3.2 meV per spin. One of the orders lies 1.1 meV per spin below the calculated order.", "All of one atom's couplings add up to: Fe1 +0.30, Fe2 −0.02, Fe3 +1.35 meV. In such a sum each counts as positive where it favours this order. In the model, parallel spins lie 2.1 meV per spin above this order, with the structure held.", "Cooled in UppASD, the model ends in a spiral or canted state, 1.3 meV per spin below this order. That gain is 82.4% of the cooled state's energy. In that state the Fe3–Fe3 pairs at 6.07 Å that are parallel in this order have a mean cosine of −0.87, and the Fe2–Fe2 pairs at 6.07 Å that are parallel in this order have a mean cosine of −0.87.", "In a classical Monte Carlo (UppASD) the cooled state orders at 6.8 K, against 12 K in mean field. Since that state isn't the collinear order that was calculated, neither of its temperatures is given as a value. In a ferrimagnet the Curie–Weiss temperature describes only the susceptibility far above the transition, and says little about the transition itself.", "The remaining notes are on the crystal's structure and ground state.", "The crystal's structure is within 0.1 Å of space group C2.", "The crystal's relaxation began in space group R32 with 20 atoms in the primitive cell, and didn't keep that symmetry."]}, "run_times": {"this_property": ["r²SCAN+U single point, 61 runs (spin-polarised): from 14 s (20 atoms, 48 k-points) to 2.5 min (40 atoms, 24 k-points) on 16 vCPUs (Intel Xeon), summing to 72 min.", "UppASD, classical Heisenberg Monte Carlo temperature scan with the model's ground state (3 spins and 24 couplings per cell, supercells of some thousands of spins): 25 s on 16 vCPUs (AMD EPYC).", "Together these used 19 vCPU-hours."]}}